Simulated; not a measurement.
{"formula": "MgRuSn4", "space_group": "I4/mcm", "property": "Raman spectrum", "method": {"name": "harmonic modes at Γ, from force constants by perturbation theory in r²SCAN", "program": "The DFT code, with our own scripts for the modes and their symmetries", "known_error": "In our tests on 8 metals, half of 23 measured Raman lines were met within 2.1%, but three were 13 to 15% off."}, "notes": ["The lines' areas aren't calculated.", "The k-points can move a metal's low modes far: in our tests a denser mesh raised one by half in one metal, and made a large imaginary one real in another.", "The values leave out spin–orbit coupling."], "caution": "Some of these results are doubtful; see the notes after them.", "structure": {"cell": {"a": 6.779, "c": 11.301}, "sites": [["Mg", "4c", 0, 0, 0], ["Ru", "4a", 0, 0, 0.25], ["Sn", "16l", 0.1546, 0.6546, 0.1398]], "relaxed_in": "r²SCAN", "starting_structure": "a measured one from the Crystallography Open Database"}, "values": {"lines_allowed_by_symmetry": 9, "strongest_line_cm-1": null, "strongest_line_percent_of_area": null, "strongest_line_efficiency_1e-9_per_cm_per_sr": null, "total_efficiency_1e-9_per_cm_per_sr": null, "lines": [{"frequency_cm-1": 78, "symmetry": "Eg", "kinetic_energy_and_motion": "Sn 100%"}, {"frequency_cm-1": 115, "symmetry": "Eg", "kinetic_energy_and_motion": "Sn 100%"}, {"frequency_cm-1": 122, "symmetry": "B1g", "kinetic_energy_and_motion": "Sn 100%"}, {"frequency_cm-1": 122, "symmetry": "B2g", "kinetic_energy_and_motion": "Sn 100%"}, {"frequency_cm-1": 134, "symmetry": "Eg", "kinetic_energy_and_motion": "Sn 81%, Ru 19%"}, {"frequency_cm-1": 150, "symmetry": "A1g", "kinetic_energy_and_motion": "Sn 100%"}, {"frequency_cm-1": 161, "symmetry": "A1g", "kinetic_energy_and_motion": "Sn 100%"}, {"frequency_cm-1": 165, "symmetry": "B2g", "kinetic_energy_and_motion": "Sn 100%"}, {"frequency_cm-1": 169, "symmetry": "Eg", "kinetic_energy_and_motion": "Ru 81%, Sn 19%"}], "optical_modes_by_where_symmetry_allows_them": {"Raman": "2A1g + B1g + 2B2g + 4Eg", "infrared": "3A2u + 5Eu", "neither Raman nor infrared": "2A1u + 2A2g + 2B1u + B2u"}}, "ground_state": {"method": "r²SCAN", "program": "dft", "energy_above_hull_meV_per_atom": 0, "magnetic_order": "none"}, "notes_on_the_results": {"notes": ["In r²SCAN the crystal has no gap, so any laser would be in resonance.", "A separate calculation of its harmonic spectrum, by frozen waves, found no imaginary mode at its own wavevectors."]}, "run_times": {"this_property": ["r²SCAN DFPT Γ-point phonons with their ground state (12 atoms, 432 k-points): 21 min on 16 vCPUs (AMD EPYC)."]}}